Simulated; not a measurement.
{"material": "P6/mmm La₁₀Si₈O₃(10-10) on Pm-3m ScPd₃(111)", "family": "joints between two conductors", "design": {"substrate": "ScPd3", "film": "La10Si8O3", "fit": 1}, "method": "One abrupt interface between two stoichiometric slabs in vacuum, at 0 K, with the film strained to the substrate. Indices are on the axes of each space group's standard setting. Each crystal was relaxed beforehand in r²SCAN+rVV10 in VASP. The learned potential PET-MAD ranked its faces and endings, and with D3 chose the arrangement, and but for magnetic metals and some other magnets set the film's thinning and inner displacements and each slab's far face, which DFT holds as they are. r²SCAN+rVV10 in our DFT code (PAW, 480 eV, dipole correction) relaxed up to 6 Å on each side of the interface, and the same atoms of each slab alone, for up to three pairs of endings. The values are those of the pair with the highest work of separation less the cost of its two cuts, which is the potential's less what the bare slabs gain in DFT.", "check_against_measurements": {"summary": "The works were compared with published values for 30 pairs. The 6 pairs of solid elements, whose values rest on estimated surface energies, were 0.27 J/m² off (root mean square), but the 24 of a metal on a carbide, nitride or boride, mostly measured as liquid drops and then raised by 28% (the median by which the solid metals' calculated surface energies exceed their liquids' measured surface tensions), were 1.3 J/m² too high on average, and their differences hardly beat predicting none (1.15 against 1.26 J/m²). The work functions of 41 faces, nearly all of elements, were 0.31 eV off, and 0.11 eV too low on average. Works between other compounds, and the distance, are unchecked. About a fifth of the library was added after this comparison: most of its magnets, ordered alloys and semimetals, every crystal of over 24 atoms, and those with Pr, Nd or a noble gas.", "properties": {"work of separation": {"bar": "missed, with an error in a change of 1.18 J/m², against a bar of 0.45 and 1.44 for predicting no change", "least_change_taken_as_resolved": "1.45 J/m²"}, "contact potential": {"bar": "missed, with an error in a change of 0.41 eV, against a bar of 0.30 and 0.82 for predicting no change", "least_change_taken_as_resolved": "0.45 eV"}}}, "warnings": ["Nothing tests how far the two crystals would react in time, or whether this interface could be grown. Other faces, endings or oxygen contents can give very different values."], "substrate": {"formula": "ScPd3", "space_group": "Pm-3m", "lattice_lengths_A": [3.966, 3.966, 3.966], "face": "(111)", "cells_in_the_ending": 1, "outer_planes_before_relaxing": "ScPd₃, ScPd₃ at 2.3 Å", "on_the_relaxed_bare_face": "each element's outermost atom lies at a depth of 0.0 Å for Pd and 0.1 Å for Sc", "bare_work_function_eV": 4.51}, "film": {"formula": "La10Si8O3", "space_group": "P6/mmm", "lattice_lengths_A": [10.943, 10.943, 4.663], "face": "(10-10)", "cells_in_the_ending": 1, "outer_planes_before_relaxing": "La₂Si₂, Si at 1.2 Å, La at 2.0 Å, La₂O₂ at 2.7 Å", "on_the_relaxed_bare_face": "each element's outermost atom lies at a depth of 0.0 Å for La, 0.0 Å for Si and 2.4 Å for O", "note": "The lattice lengths are the unstrained crystal's, and the bare levels the strained film's.", "bare_work_function_eV": 2.96}, "fit": "2 cells of La₁₀Si₈O₃(10-10) on 4 of ScPd₃(111), with [0001] along [1-21], in 109.0 Å² and 180 atoms; the film is strained by +4.2% and +2.5% in the plane and −2.4% along its normal", "values": {"work_of_separation_J_per_m2": 2.82, "shortest_distance_across_A": 2.44, "contact_potential_eV": -1.56}, "standard_errors": {}, "definitions": {"work_of_separation_J_per_m2": "The energy to part the interface into two relaxed slabs, with the film still strained.", "shortest_distance_across_A": "The shortest distance between an atom of the substrate and one of the film.", "contact_potential_eV": "The film's work function less the substrate's, on the bare faces that join."}, "search": ["the learned potential PET-MAD, with D3's dispersion, relaxed 32 placings of 3 pairs of endings, and has a work of separation of 2.80 J/m² for this one", "ScPd₃ ends, before relaxing and in one cell of its face, in ScPd₃, ScPd₃ at 2.3 Å", "La₁₀Si₈O₃ ends, before relaxing and in one cell of its face, in La₂Si₂, Si at 1.2 Å, La at 2.0 Å, La₂O₂ at 2.7 Å"], "other_endings": ["in the same DFT with La₁₀Si₈O₃ ending in La₂Si₂O, La₂Si₂ at 2.0 Å, which ranks 0.34 J/m² behind: contact potential −1.36 eV and work of separation 2.49 J/m², with a bare work function of 3.16 eV for La₁₀Si₈O₃ and O–Sc nearest across (its joined cell's furthest atom, of O, moved 0.93 Å)", "in the same DFT with La₁₀Si₈O₃ ending in LaO, La at 0.8 Å, Si at 1.6 Å, La₂Si₂ at 2.7 Å (the cut goes through a plane of La₂O₂, and leaves it partly filled, with LaO), which ranks 0.92 J/m² behind: contact potential −2.13 eV and work of separation 1.89 J/m², with a bare work function of 2.39 eV for La₁₀Si₈O₃ and O–Sc nearest across (its joined cell's furthest atom, of La, moved 1.22 Å; less sure, for a rearranged joined cell)"], "bonding": "shortest distance across 2.44 Å (Si–Pd, the film's atom first); contacts within 1.17 times their covalent radii and 0.7 Å of both atoms' shortest: Si–Pd 8.3 per nm² at 2.44–2.57 Å, La–Pd 9.2 per nm² at 2.59–3.20 Å, Si–Sc 3.7 per nm² at 2.75–2.87 Å", "structure": {"cell_A": [[0.0, 9.714, 0.0], [-11.217, 0.0, 0.0], [0.0, 0.0, 43.2]], "symbols": "Sc Pd Pd Pd Sc Pd Pd Pd Sc Pd Pd Pd Sc Pd Pd Pd Sc Pd Pd Pd Sc Pd Pd Pd Sc Pd Pd Pd Sc Pd Pd Pd Sc Pd Pd Pd Sc Pd Pd Pd Sc Pd Pd Pd Sc Pd Pd Pd Sc Pd Pd Pd Sc Pd Pd Pd Sc Pd Pd Pd Sc Pd Pd Pd Sc Pd Pd Pd Sc Pd Pd Pd Sc Pd Pd Pd Sc Pd Pd Pd Sc Pd Pd Pd Sc Pd Pd Pd Sc Pd Pd Pd Sc Pd Pd Pd La La Si Si O La La Si Si Si La La La O O La Si Si Si La La La La Si Si O La La Si Si Si La La La O O La Si Si Si La La La La Si Si O La La Si Si Si La La La O O La Si Si Si La La La La Si Si O La La Si Si Si La La La O O La Si Si Si La La", "substrate_atoms": 96, "positions_from_the_learned_potential_A": [[-2.81, 1.62, 6.68], [-7.0, 4.04, 6.61], [-5.61, 1.64, 6.61], [-4.23, 4.04, 6.61], [-5.61, 3.24, 8.84], [-1.4, 0.81, 8.87], [-2.81, 3.24, 8.87], [-4.21, 0.81, 8.87], [-0.0, 0.0, 11.15], [-4.21, 2.43, 11.15], [-2.8, 0.0, 11.15], [-7.01, 2.43, 11.15], [-2.8, 1.62, 13.44], [-7.01, 4.05, 13.44], [-5.61, 1.62, 13.44], [-4.21, 4.05, 13.44], [-5.56, 3.26, 15.7], [-1.4, 0.85, 15.78], [-2.81, 3.24, 15.75], [-4.21, 0.85, 15.78], [-5.68, 9.68, 17.83], [-4.18, 2.46, 18.25], [-5.59, 4.86, 18.12], [-1.42, 2.46, 18.25], [-5.61, 6.48, 6.68], [-9.8, 8.9, 6.61], [-8.42, 6.5, 6.61], [-7.03, 8.9, 6.61], [-8.42, 8.1, 8.84], [-4.21, 5.67, 8.87], [-5.61, 8.1, 8.87], [-7.01, 5.67, 8.87], [-2.8, 4.86, 11.15], [-7.01, 7.29, 11.15], [-5.61, 4.86, 11.15], [-9.81, 7.29, 11.15], [-5.61, 6.48, 13.44], [-9.81, 8.9, 13.44], [-8.41, 6.48, 13.44], [-7.01, 8.9, 13.44], [-8.41, 8.11, 15.64], [-4.22, 5.71, 15.73], [-5.58, 8.09, 15.71], [-7.0, 5.61, 15.74], [-8.41, 4.76, 18.03], [-7.07, 7.26, 17.86], [-8.41, 9.67, 18.63], [-4.24, 7.34, 18.2], [-8.42, 1.62, 6.68], [-1.39, 4.04, 6.61], [-0.0, 1.64, 6.61], [-9.84, 4.04, 6.61], [-0.01, 3.24, 8.84], [-7.01, 0.81, 8.87], [-8.42, 3.24, 8.87], [-9.82, 0.81, 8.87], [-5.61, 0.0, 11.15], [-9.81, 2.43, 11.15], [-8.41, 9.71, 11.15], [-1.4, 2.43, 11.15], [-8.41, 1.62, 13.44], [-1.4, 4.05, 13.44], [-0.0, 1.62, 13.44], [-9.81, 4.05, 13.44], [-0.05, 3.25, 15.69], [-7.03, 0.76, 15.7], [-8.41, 3.23, 15.66], [-9.79, 0.76, 15.7], [-11.15, 9.68, 17.83], [-9.79, 2.39, 17.84], [-0.01, 4.86, 18.13], [-7.04, 2.38, 17.84], [-0.0, 6.48, 6.68], [-4.19, 8.9, 6.61], [-2.81, 6.5, 6.61], [-1.43, 8.9, 6.61], [-2.81, 8.1, 8.84], [-9.81, 5.67, 8.87], [-0.0, 8.1, 8.87], [-1.41, 5.67, 8.87], [-8.41, 4.86, 11.15], [-1.4, 7.29, 11.15], [0.0, 4.86, 11.15], [-4.21, 7.29, 11.15], [0.0, 6.48, 13.44], [-4.21, 8.9, 13.44], [-2.8, 6.48, 13.44], [-1.4, 8.9, 13.44], [-2.8, 8.15, 15.76], [-9.82, 5.6, 15.74], [-0.03, 8.09, 15.71], [-1.39, 5.72, 15.73], [-2.8, 4.96, 17.78], [-1.36, 7.34, 18.21], [-2.8, 0.11, 18.13], [-9.76, 7.26, 17.85], [-2.78, 1.95, 36.44], [-8.39, 4.38, 36.58], [-0.41, 4.37, 36.59], [-5.16, 4.38, 36.59], [-8.39, 1.94, 36.08], [-10.45, 1.95, 34.71], [-6.33, 1.95, 34.71], [-3.98, 4.37, 34.6], [-1.6, 4.37, 34.6], [-8.39, 4.37, 33.47], [-2.79, 1.95, 32.69], [-5.59, 4.38, 31.98], [-11.19, 4.38, 31.98], [-5.6, 1.95, 31.98], [-11.2, 1.95, 31.98], [-8.39, 1.95, 31.24], [-2.78, 4.37, 30.48], [-7.2, 4.39, 29.37], [-9.59, 4.36, 29.37], [-0.69, 1.93, 29.31], [-4.88, 1.97, 29.32], [-8.39, 1.95, 27.36], [-2.78, 4.38, 27.35], [-5.93, 4.4, 27.36], [-10.85, 4.34, 27.36], [-2.79, 1.95, 27.36], [-4.89, 1.97, 25.4], [-0.69, 1.92, 25.4], [-9.59, 4.37, 25.34], [-7.2, 4.39, 25.34], [-2.79, 4.35, 24.25], [-8.41, 1.95, 23.6], [-0.1, 4.38, 22.82], [-5.48, 4.39, 22.83], [-11.15, 1.94, 22.85], [-5.59, 1.95, 22.83], [-2.82, 1.83, 21.65], [-8.4, 4.48, 21.35], [-1.51, 4.21, 20.08], [-4.09, 4.22, 20.08], [-6.49, 2.15, 20.41], [-10.31, 2.13, 20.42], [-2.78, 6.81, 36.44], [-8.39, 9.24, 36.58], [-0.41, 9.23, 36.59], [-5.16, 9.23, 36.59], [-8.39, 6.8, 36.08], [-10.45, 6.8, 34.71], [-6.33, 6.8, 34.71], [-3.98, 9.23, 34.6], [-1.6, 9.23, 34.6], [-8.39, 9.23, 33.47], [-2.79, 6.81, 32.69], [-5.59, 9.24, 31.98], [-11.19, 9.24, 31.98], [-5.6, 6.81, 31.98], [-11.2, 6.81, 31.98], [-8.39, 6.81, 31.24], [-2.78, 9.23, 30.48], [-7.2, 9.24, 29.37], [-9.59, 9.22, 29.37], [-0.69, 6.78, 29.31], [-4.88, 6.82, 29.32], [-8.39, 6.8, 27.36], [-2.78, 9.24, 27.35], [-5.93, 9.26, 27.36], [-10.85, 9.2, 27.36], [-2.79, 6.81, 27.36], [-4.89, 6.83, 25.4], [-0.69, 6.78, 25.4], [-9.59, 9.23, 25.34], [-7.2, 9.24, 25.34], [-2.79, 9.23, 24.21], [-8.41, 6.81, 23.57], [-0.04, 9.24, 22.73], [-5.55, 9.25, 22.73], [-11.2, 6.8, 22.85], [-5.56, 6.8, 22.83], [-2.8, 6.73, 21.73], [-8.4, 9.3, 21.16], [-1.56, 9.07, 20.08], [-4.04, 9.06, 20.07], [-6.37, 6.76, 20.36], [-10.43, 6.78, 20.36]], "relaxed_positions_A": [[-2.81, 1.62, 6.68], [-7.0, 4.04, 6.61], [-5.61, 1.64, 6.61], [-4.23, 4.04, 6.61], [-5.61, 3.24, 8.84], [-1.4, 0.81, 8.87], [-2.81, 3.24, 8.87], [-4.21, 0.81, 8.87], [0.0, 0.0, 11.15], [-4.21, 2.43, 11.15], [-2.8, 0.0, 11.15], [-7.01, 2.43, 11.15], [-2.8, 1.62, 13.44], [-7.01, 4.05, 13.44], [-5.61, 1.62, 13.44], [-4.21, 4.05, 13.44], [-5.56, 3.25, 15.68], [-1.4, 0.83, 15.78], [-2.8, 3.23, 15.75], [-4.2, 0.83, 15.78], [-5.67, 9.68, 17.81], [-4.18, 2.46, 18.2], [-5.57, 4.86, 18.12], [-1.42, 2.46, 18.2], [-5.61, 6.48, 6.68], [-9.8, 8.9, 6.61], [-8.42, 6.5, 6.61], [-7.03, 8.9, 6.61], [-8.42, 8.1, 8.84], [-4.21, 5.67, 8.87], [-5.61, 8.1, 8.87], [-7.01, 5.67, 8.87], [-2.8, 4.86, 11.15], [-7.01, 7.29, 11.15], [-5.61, 4.86, 11.15], [-9.81, 7.29, 11.15], [-5.61, 6.48, 13.44], [-9.81, 8.9, 13.44], [-8.41, 6.48, 13.44], [-7.01, 8.9, 13.44], [-8.41, 8.1, 15.62], [-4.22, 5.71, 15.74], [-5.58, 8.08, 15.72], [-7.0, 5.6, 15.75], [-8.41, 4.76, 17.98], [-7.07, 7.26, 17.88], [-8.41, 9.66, 18.61], [-4.24, 7.37, 18.19], [-8.42, 1.62, 6.68], [-1.39, 4.04, 6.61], [-0.0, 1.64, 6.61], [-9.84, 4.04, 6.61], [-0.01, 3.24, 8.84], [-7.01, 0.81, 8.87], [-8.42, 3.24, 8.87], [-9.82, 0.81, 8.87], [-5.61, 0.0, 11.15], [-9.81, 2.43, 11.15], [-8.41, 9.71, 11.15], [-1.4, 2.43, 11.15], [-8.41, 1.62, 13.44], [-1.4, 4.05, 13.44], [0.0, 1.62, 13.44], [-9.81, 4.05, 13.44], [-0.05, 3.25, 15.68], [-7.03, 0.76, 15.71], [-8.41, 3.23, 15.67], [-9.79, 0.76, 15.71], [-11.15, 9.68, 17.81], [-9.8, 2.39, 17.86], [-0.04, 4.86, 18.13], [-7.03, 2.39, 17.86], [-0.0, 6.48, 6.68], [-4.19, 8.9, 6.61], [-2.81, 6.5, 6.61], [-1.43, 8.9, 6.61], [-2.81, 8.1, 8.84], [-9.81, 5.67, 8.87], [-0.0, 8.1, 8.87], [-1.41, 5.67, 8.87], [-8.41, 4.86, 11.15], [-1.4, 7.29, 11.15], [0.0, 4.86, 11.15], [-4.21, 7.29, 11.15], [0.0, 6.48, 13.44], [-4.21, 8.9, 13.44], [-2.8, 6.48, 13.44], [-1.4, 8.9, 13.44], [-2.8, 8.14, 15.74], [-9.82, 5.6, 15.75], [-0.03, 8.08, 15.72], [-1.39, 5.71, 15.74], [-2.8, 4.95, 17.77], [-1.37, 7.37, 18.19], [-2.8, 0.1, 18.1], [-9.75, 7.26, 17.88], [-2.79, 1.95, 36.52], [-8.4, 4.38, 36.66], [-0.42, 4.37, 36.67], [-5.17, 4.37, 36.67], [-8.4, 1.94, 36.16], [-10.46, 1.94, 34.79], [-6.34, 1.94, 34.79], [-3.98, 4.37, 34.68], [-1.61, 4.37, 34.68], [-8.4, 4.37, 33.55], [-2.79, 1.95, 32.77], [-5.59, 4.38, 32.06], [-11.2, 4.38, 32.06], [-5.6, 1.95, 32.06], [-11.21, 1.95, 32.06], [-8.4, 1.95, 31.33], [-2.79, 4.37, 30.56], [-7.21, 4.38, 29.45], [-9.6, 4.36, 29.45], [-0.7, 1.92, 29.4], [-4.89, 1.96, 29.4], [-8.4, 1.94, 27.44], [-2.79, 4.38, 27.44], [-5.94, 4.4, 27.44], [-10.86, 4.34, 27.44], [-2.79, 1.95, 27.44], [-4.89, 1.97, 25.48], [-0.69, 1.92, 25.48], [-9.6, 4.37, 25.42], [-7.21, 4.38, 25.42], [-2.79, 4.38, 24.35], [-8.41, 1.96, 23.65], [-0.1, 4.37, 22.86], [-5.49, 4.38, 22.86], [-11.16, 1.93, 22.95], [-5.6, 1.94, 22.93], [-2.81, 1.82, 21.8], [-8.4, 4.45, 21.43], [-1.53, 4.19, 20.09], [-4.07, 4.2, 20.09], [-6.48, 2.13, 20.4], [-10.33, 2.12, 20.4], [-2.79, 6.81, 36.52], [-8.4, 9.24, 36.66], [-0.42, 9.23, 36.67], [-5.17, 9.23, 36.67], [-8.4, 6.8, 36.16], [-10.46, 6.8, 34.79], [-6.34, 6.8, 34.79], [-3.98, 9.23, 34.68], [-1.61, 9.22, 34.68], [-8.4, 9.23, 33.55], [-2.79, 6.8, 32.77], [-5.59, 9.23, 32.06], [-11.2, 9.23, 32.06], [-5.6, 6.8, 32.06], [-11.21, 6.8, 32.06], [-8.4, 6.8, 31.33], [-2.79, 9.23, 30.56], [-7.21, 9.24, 29.45], [-9.6, 9.22, 29.45], [-0.7, 6.78, 29.4], [-4.89, 6.82, 29.4], [-8.4, 6.8, 27.44], [-2.79, 9.23, 27.44], [-5.94, 9.26, 27.44], [-10.86, 9.2, 27.44], [-2.79, 6.8, 27.44], [-4.89, 6.83, 25.48], [-0.69, 6.78, 25.48], [-9.6, 9.22, 25.42], [-7.21, 9.24, 25.42], [-2.79, 9.22, 24.31], [-8.41, 6.8, 23.61], [-0.0, 9.22, 22.78], [-5.59, 9.23, 22.78], [-11.16, 6.79, 22.93], [-5.63, 6.8, 22.92], [-2.8, 6.73, 21.76], [-8.4, 9.31, 21.14], [-1.57, 9.09, 20.09], [-4.03, 9.09, 20.09], [-6.36, 6.76, 20.32], [-10.45, 6.76, 20.32]], "largest_force_eV_per_A": 0.031}, "run_times": ["structure search with the learned potential PET-MAD and D3 (180 atoms): 342 s on 16 vCPUs (AMD EPYC).", "r²SCAN+rVV10 relaxation of a slab in our DFT code, 6 runs (84 to 180 atoms): 80 to 1,776 s each on 16 vCPUs (Intel Xeon).", "r²SCAN+rVV10 single point of a slab in our DFT code, 3 runs (180 atoms): 511 to 635 s each on 60 vCPUs (Intel Xeon).", "r²SCAN+rVV10 single point of a slab in our DFT code, 3 runs (84 to 96 atoms): 205 to 233 s each on 16 vCPUs (Intel Xeon).", "r²SCAN+rVV10 relaxation of a slab in our DFT code (84 atoms): 2,005 s on 16 vCPUs (Intel Xeon).", "r²SCAN+rVV10 single point of a slab in our DFT code (84 atoms): 832 s on 16 vCPUs (Intel Xeon)."]}